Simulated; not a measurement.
{"material": "amorphous Zr₆₃La₃₇ oxide", "family": "amorphous high-κ oxides", "design": {"base": "La", "second": "Zr", "second_percent": 63, "third": null, "third_percent": 0, "fourth": null, "fourth_percent": 0, "nitrogen": 0}, "nominal_atomic_percent": {"La": 13.14, "O": 64.48, "Zr": 22.38}, "method": "The learned potential PET-MAD-S 1.6 cooled 6 melts of about 101 atoms (starting temperature 4100 to 4500 K) at 91 to 290 K/ps, with its pressure corrected to DFT's, to 45% of their starting temperature, and then to 300 K in a few ps. r²SCAN+rVV10 then relaxed each glass's atoms and volume at 0 K. Springs kept the hot anions from pairing. So fast a quench leaves more disorder than a real glass has, and the composition may really crystallise or unmix. VASP then calculated the cells in r²SCAN+rVV10 at one k-point, without spin. A cell counts as relaxed if no force is over 0.15 eV/Å. A learned potential proposes how the ions follow a strain or a field, and directions in which it slides are pinned. That can leave one cell's modulus a fifth too high. The moduli are Voigt's averages, an upper bound. Neighbours are counted within 1.32 times the cation's usual distance to its three nearest anions, and their means are over the cations. The mean bond length averages each kind of bond's median. The formation energy is from the elements' crystals and molecules, whose runs had their own cutoff and k-meshes, with no correction. The electrons' responses are plain r²SCAN's. The spectrum is of independent electrons on a finer mesh, with the empty bands raised by HSE06's shift. Tauc's line is fitted where α is 30,000 to 200,000 per cm, and no gap is given where it ends well below the cells' lowest transitions. The index is at 633 nm, from ε∞ in a finite field, with that spectrum's dispersion.", "check_against_measurements": {"summary": "Against measurements on dense films and bulk glasses of oxides and oxynitrides, this method's mean error, and its root-mean-square error in a change, were: density 1% low and 5% (45 cases); Young's modulus 18% low and 21% (29 cases); index 1% high and 3% (34 cases); dielectric constant κ 3% low and 37% (76 cases); Tauc gap 13% low and 23% (31 cases, and 1 with no value). Over amorphous materials of all sorts, they were 1% high and 2% for 50 bond lengths, and 1% high and 13% for 53 coordination numbers. No formation energy or thermal conductivity was compared.", "properties": {"density": {"bar": "met", "least_change_taken_as_resolved": "12%"}, "Young's modulus": {"bar": "missed, with an error in a change of 21% (23% among films), against a bar of 11% and 64% for predicting no change", "least_change_taken_as_resolved": "26%"}, "refractive index": {"bar": "missed, with an error in a change of 4.1% among films, against a bar of 3.5% and 19% for predicting no change", "least_change_taken_as_resolved": "7%"}, "dielectric constant κ": {"bar": "missed, with an error in a change of 37% (45% among films), against a bar of 15% and 90% for predicting no change", "least_change_taken_as_resolved": "57%"}, "Tauc gap": {"bar": "missed, with an error in a change of 23%, against a bar of 9% and 39% for predicting no change", "least_change_taken_as_resolved": "26%"}, "mean bond length": {"bar": "missed, with an error in a change of 2.7% among films, against a bar of 2% and 22% for predicting no change", "least_change_taken_as_resolved": "4%"}, "mean coordination number": {"bar": "missed, with an error in a change of 13% (15% among films), against a bar of 10% and 69% for predicting no change", "least_change_taken_as_resolved": "17%"}}}, "known_limit": "In the comparison with measurements, five of nine films with much La or Zr had a calculated κ of 1.6 to 1.8 times the measured one, though two of LaLuO₃ had a third too little. So a rise in κ that comes from adding either may not be real.", "density_g_per_cm3": {"mean": 5.624, "standard_error": 0.076, "cells": 6}, "youngs_modulus_gpa": {"mean": 106.576, "standard_error": 5.01, "cells": 6}, "refractive_index": {"mean": 2.101, "standard_error": 0.013, "cells": 4}, "static_dielectric_constant": {"mean": 22.859, "standard_error": 0.32, "cells": 4}, "tauc_gap_ev": {"mean": 5.219, "standard_error": 0.047, "cells": 4}, "mean_coordination": {"mean": 6.451, "standard_error": 0.079, "cells": 6}, "mean_bond_length_angstrom": {"mean": 2.271, "standard_error": 0.009, "cells": 6}, "formation_energy_ev_per_atom": {"mean": -3.703, "standard_error": 0.009, "cells": 6}, "reuss_lower_bound_on_youngs_modulus_gpa": 94.86, "neighbours": {"La": {"O": {"number": 7.2, "median_distance_angstrom": 2.495}}, "O": {"La": {"number": 1.477, "median_distance_angstrom": 2.495}, "Zr": {"number": 2.079, "median_distance_angstrom": 2.112}}, "Zr": {"O": {"number": 6.007, "median_distance_angstrom": 2.112}}}, "spectrum": {"note": "Near and below the gap it includes the defect states that so fast a quench leaves.", "photon_energy_ev": [4.2, 4.7, 5.2, 5.7, 6.2, 6.7, 7.2, 7.7, 8.2], "epsilon_2": [0.0, 0.004, 0.033, 0.448, 1.723, 3.612, 5.056, 5.503, 5.369]}, "notes_on_the_results": {"remarks": ["2 of the 6 melts showed Bragg peaks at first, and ended amorphous only when cooled again, faster.", "HSE06's highest filled and lowest empty levels at Γ, which may be a defect's, lie 4.60, 5.28, 5.19, 5.11 eV apart in the cells. It puts the six levels on each side of the gap 1.11 eV further apart, on average, than r²SCAN does.", "Tauc's line is fitted to the cells' mean r²SCAN spectrum of independent electrons, raised by that much, where α is 30,000 to 200,000 cm⁻¹. α first reaches 10,000 cm⁻¹ at 5.35 eV and 100,000 cm⁻¹ at 5.95 eV.", "The cells' own indices are 2.109, 2.069, 2.099, 2.129, and those cells' mean density is 5.614 g/cm³."]}, "run_times": ["melt and quench on the learned potential PET-MAD-S 1.6 (with VASP's single points, to correct its pressure), 4 runs (96 to 104 atoms): 6,472 to 9,981 s each on 4 vCPUs (AMD EPYC).", "r²SCAN+rVV10 relaxation in VASP, 6 runs (96 to 104 atoms): 359 to 1,430 s each on 16 vCPUs (AMD EPYC, Intel Xeon).", "r²SCAN response to a field in VASP, 4 runs (96 to 104 atoms): 2,506 to 5,222 s each on 16 vCPUs (AMD EPYC).", "r²SCAN+rVV10 force constants in VASP, 4 runs (96 to 104 atoms): 618 to 1,223 s each on 16 vCPUs (AMD EPYC, Intel Xeon).", "r²SCAN+rVV10 elastic constants in VASP, 6 runs (96 to 104 atoms): 937 to 2,438 s each on 16 vCPUs (AMD EPYC, Intel Xeon).", "HSE06 levels in VASP, 4 runs (96 to 104 atoms): 256 to 657 s each on 16 vCPUs (AMD EPYC, Intel Xeon).", "r²SCAN optical spectrum in VASP, 4 runs (96 to 104 atoms): 748 to 2,890 s each on 16 vCPUs (AMD EPYC, Intel Xeon).", "r²SCAN response to a field in VASP (again, by damped steps, as the Born charges had missed their sum rule) (101 atoms): 6,075 s on 16 vCPUs (AMD EPYC).", "melt and quench on the learned potential PET-MAD-S 1.6, 2 runs (104 atoms): 6,436 to 8,698 s each on 4 vCPUs (AMD EPYC)."]}